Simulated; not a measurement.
{"formula": "Ba2CuF6", "space_group": "I4/mmm", "property": "surface energy and band edges", "of": {"face": "(0 0 1)", "termination": "half a plane of CuF2, with F at 1.85 Å beneath it as cut"}, "method": {"name": "r²SCAN on a slab, with HSE06 for the band edges that are marked so", "program": "dft"}, "notes": ["The cut leaves half of one plane on each side, and a face that ends in a whole plane can have very different values.", "The slab is bare and stoichiometric. A learned potential (PET-OMat) chose its cut and starting positions, from which r²SCAN relaxed it, with its middle held.", "The remaining notes are on the crystal's structure and ground state.", "A measured crystal that otherwise matches it is reported with a distortion to a lower symmetry, which the calculated one lacks.", "A real form can lie above another if it is made at high pressure or temperature. DFT can also misrank two forms, as r²SCAN puts rutile above anatase, and hcp Co above bcc.", "r²SCAN can choose the wrong magnetic order, or give one to a crystal that really has none."], "caution": "Some of these results are doubtful; see the notes after them.", "values": {"surface_energy_J_per_m2": null, "ionisation_energy_eV": null, "electron_affinity_eV": null}, "structure": {"cell": {"a": 4.181, "c": 15.354}, "sites": [["Ba", "4e", 0, 0, 0.352], ["Cu", "2a", 0, 0, 0], ["F", "4c", 0, 0.5, 0], ["F", "4d", 0, 0.5, 0.25], ["F", "4e", 0, 0, 0.1206]], "relaxed_in": "r²SCAN", "starting_structure": "a calculated one from the Materials Project", "slab": {"atoms": 54, "thickness_A": 23.0, "surface_cell": {"a": 4.19, "b": 8.35, "gamma": 90.0}}}, "ground_state": {"method": "r²SCAN", "program": "dft", "energy_above_hull_meV_per_atom": 12, "magnetic_order": "antiferromagnetic"}, "notes_on_the_results": {"notes": ["The slab, or the cell that it's set against, may not have kept the crystal's state of spins and orbitals, since the slab has under a quarter of that cell's gap. So its figures are unreliable, and none is given as a value.", "The cut breaks 22.9 Ba–F (3.09 Å) and 11.4 Cu–F (1.85 to 2.09 Å) bonds per nm², for the two new faces together.", "The remaining notes are on the crystal's structure and ground state.", "The crystal lies 12 meV per atom above another structure of this formula, a measured one (COD 7221242) in space group Cmce.", "Without a U, the gap in r²SCAN of a compound with moments on an open d shell can be several times too narrow."], "on_the_method": {"known_error": "None applies, since it gives no value."}}, "run_times": {"this_property": ["The learned potential PET-OMat, first guess at the structure, which DFT may not use (18 atoms): 8 s on 4 vCPUs (AMD EPYC).", "The learned potential PET-OMat, screening and relaxations of candidate slabs, 8 runs: from 10 s (at most 96 atoms) to 5.3 min (at most 96 atoms, 10 faces) on 16 vCPUs, summing to 18 min.", "r²SCAN single point, 17 runs (spin-polarised): from 28 s (18 atoms, 147 k-points) to 17 min (216 atoms, 8 k-points, cell with vacuum) on 16 vCPUs, summing to 92 min.", "r²SCAN single point, 4 runs (spin-polarised, cell with vacuum): from 10 min (216 atoms, 8 k-points) to 33 min (216 atoms, 21 k-points) on 32 vCPUs, summing to 80 min.", "r²SCAN relaxation in a fixed cell, 6 runs (spin-polarised, cell with vacuum): from 68 s (36 atoms, 18 k-points, 5 steps) to 8.2 min (108 atoms, 15 k-points, 7 steps) on 16 vCPUs (AMD EPYC), summing to 25 min.", "r²SCAN relaxation in a fixed cell, 2 runs (spin-polarised, cell with vacuum, 8 steps): 7.3 min (216 atoms, 3 k-points) and 9.8 min (162 atoms, 15 k-points) on 32 vCPUs (AMD EPYC).", "HSE06 single point with band energies (18 atoms, 36 k-points, bands at 1 k-point, spin-polarised): 60 s on 16 vCPUs (AMD EPYC).", "r²SCAN single point with band energies (18 atoms, 36 k-points, bands at 1 k-point, spin-polarised): 20 s on 4 vCPUs (AMD EPYC).", "r²SCAN single point with band energies, 2 runs (spin-polarised): 15 s (18 atoms, 80 k-points, bands at 1 k-point) and 22 min (162 atoms, 28 k-points, bands at 17 k-points, cell with vacuum) on 16 vCPUs (AMD EPYC).", "r²SCAN single point with band energies (216 atoms, 8 k-points, bands at 11 k-points, spin-polarised, cell with vacuum): 21 min on 32 vCPUs (Intel Xeon).", "HSE06 single point (36 atoms, 15 k-points, spin-polarised, cell with vacuum): 3.7 min on 16 vCPUs (AMD EPYC).", "HSE06 single point (108 atoms, 6 k-points, spin-polarised, cell with vacuum): 11 min on 32 vCPUs (AMD EPYC).", "Together these used 112 vCPU-hours.", "These runs were for 6 cuts of its faces together."]}}